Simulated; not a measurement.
{"what": "the O 1s and Al 2p XPS lines at a defect", "defect": "interstitial H", "place": "2.0 Å into the amorphous Al₂O₃ from interface 2, the N face, (000-1), of GaN under Al₂O₃", "stack": "Al₂O₃ on GaN(0001)", "series": ["XPS lines: interstitial H in a stack of Al₂O₃ on GaN(0001), by its depth at interface 2, the N face, (000-1), of GaN under Al₂O₃"], "model": "The clean cell has 285 atoms and is 11.5 × 11.5 Å in the plane. It repeats 13 Å of GaN and 11 Å of amorphous Al₂O₃, with no vacuum. The cell is a periodic stack of 13 Å of GaN(0001), at its own r²SCAN lattice in the plane, and 11 Å of amorphous Al₂O₃, of about 3.2 g/cm³. The channel's two faces have 14 Ga–O, 12 N–Al, 3 N–H and 1 Ga–H bonds. The film has just enough oxygen to close every shell. The learned potentials NEP89 and PET-MAD melted the film and cooled it over about 110 ps, with restraints that kept the faces' chosen bonds, the layers and a small dipole, and hindered its crystallising. It was chosen from several such quenches for a clean gap and a weak field in the channel, in r²SCAN. r²SCAN made and undid 24 defects in it, to let it settle, and relaxed its atoms and its period. A real interface has many local structures, and this is only one model. The disorder of so small a cell leaves a built-in field of about 0.9 V/nm in the film, in HSE06, which shifts its levels with depth. The Al₂O₃ has partly ordered, following the crystal, with its O in five planes, so it is no true glass, though its band edges are taken as the glass's.", "method": "XPS binding energies by ΔSCF in VASP 6.6.1, with plane waves to 420 eV and PAW potentials, in the screened hybrid HSE06, the meta-GGA r²SCAN and the GGA PBEsol, each self-consistent. A binding energy is the total energy with one core electron taken from one atom, less the ground state's, with the atoms held. The valence electrons relax about the hole. The hole is spherical and has no spin, and the other core electrons are frozen, so there are no multiplets, spin–orbit splittings, satellites or widths. The structures were relaxed beforehand in our DFT code's HSE06. The runs have the one k-point (¼, ¼, ¼). The electron leaves the cell, and the hole's periodic images are removed by this study's own solution of Komsa and Pasquarello's model, with the layers' calculated optical permittivities. That leaves a lone hole at its nearest interface, with the thick layer on each side going on for ever, and with any layer of under 8.5 Å between them as it is. No layer has free carriers. The defect has the lowest form that a search found near its site, from starts that were built by rule or proposed by learned potentials. It's named as it was built, and its bonds show what it became. Only a few of the added and near atoms have a hole. Most near ones were picked for a bond to an added atom or for the largest change of their potential in our DFT code, so they aren't typical. Each charge has the spin that a search for lower electronic states found in our DFT code, and keeps it with the hole. Of the charges that stayed at the defect, those given are up to three that HSE06 has lowest as the Fermi level crosses the gap of GaN, with the one at its top, and the neutral one of a bare O vacancy. None under −4 was tried, and those over +4 only for some impurities and added protons. The defect's own images are removed by that model too, with static permittivities, and its cell is lined up with the clean stack at the far atoms. The PAW files are Al_GW, Ga_d, H, N and O. VASP's warning from BRMIX comes once, as a charged cell's run starts from neutral atoms' densities, and is harmless there. Where mixing didn't settle, a run went on by direct minimisation, and any error from FEXCP is that first try's.", "known_errors": "Against measurements, this study's HSE06 values (r²SCAN's at metals) were off on average by 0.32 eV (28.4%) in 55 shifts of atoms at interfaces or defects (with the right sign in 50 of the 51 of 0.3 eV or more), 0.33 eV (12.1%) in 16 shifts between layers (with the right sign in 16 of the 16 of 0.3 eV or more) and 0.42 eV (42% of a typical shift of 1 eV) in 38 lines counted from another element's or from a metal's Fermi level. Our marks are 25% with nine right signs in ten for each of the first two groups, and 0.5 eV for the third. By those, the first misses. Without GeO₂'s values, whose miss led us to change Ge's PAW file, the first group was 0.29 eV (26.6%) off, and the first misses. 49 more measured values have no calculated one. A measured peak's assignment to a bonding is itself often inferred, and some were measured on another shell, as Ga's and Ge's 3d. Of the shifts in the first two groups, O's 12 were 0.50 eV (32.1%) off. As a test of the frozen core, HSE06's shifts between gas molecules were set against all-electron ΔSCF in PySCF: O 1s was, on average over 15 shifts, 0.02 eV (1%) off; Al 2p was, on average over 2 shifts, 0.15 eV (12%) off. In r²SCAN, a cell of twice the area moved six shifts in three clean stacks by up to 0.04 eV (4% of a shift of 1 eV), and a 4 × 4 mesh of k-points by up to 0.01. A shift between two layers includes this model's interface dipole. Its error can only be judged from the band offsets, which have the functional's own error too. In our DFT code's HSE06 its barrier for holes from GaN into amorphous Al₂O₃, at its (0001) face, is 0.65 eV (60%) under the median of 5 laboratories' measurements, which span 1.4 eV. In our DFT code's HSE06 its barrier for holes from GaN into amorphous Al₂O₃, at its (000-1) face, is 0.56 eV (28%) under one laboratory's measurement. Over this study's defects the size checks average 0.02, 0.03 and 0.07 eV at charges 0, ±1 and ±2 (about 9, 3 and 6% of the initial-state changes), though far-reaching forms have none. At ±3 and ±4, where few have one, the correction for the defect's images averages 0.4 eV (25%). No higher charge has one, so those are the least sure. ", "notes": ["With the defect in charge +1, 6 bonds beyond the defect's own atoms have formed or broken, so the changes include a rearrangement of the stack.", "With the defect in charge −1, 4 bonds beyond the defect's own atoms have formed or broken, so the changes include a rearrangement of the stack."], "conventions": "A shift is positive where the binding energy is higher, and counts from a layer's mean line in the clean stack: O 1s and Al 2p from that of the amorphous Al₂O₃. A mean line is that of the layer's regular inner atoms, with their mean initial state and the mean screening of up to three of them. A shift's initial-state part is that of the core's Kohn–Sham level in the ground state, and its final-state part is the rest, which comes from how the hole is screened. Each binding energy is calculated as a difference from the same line in a gas, and put on an absolute scale by the measured O 1s at 539.9 eV in H₂O (as given in Huang, J. Chem. Theory Comput., 20, 7990, 2024) and Al 2p at 79.33 eV in Al(C₅H₇O₂)₃ (as given in Schaaf, Lawrence Berkeley Laboratory preprint LBL-4176, 1975, on an old scale that is probably about 0.2 eV low). A shift uses no measured value. The valence edge of GaN is its bulk's, at the layer's middle in the clean stack, in each functional's own bands, and a crystal's includes spin–orbit coupling. Its distance from this cell's last filled level is our DFT code's, with r²SCAN's for PBEsol. A measurement from the Fermi level is higher by that level's height over the edge. An IAO charge is an atom's charge in our DFT code's intrinsic atomic orbitals, in HSE06, without the hole. Atoms keep their numbers in the clean stack. A depth counts from the plane that divides two layers, which an interface's own atoms can lie on either side of. Interface 1 is the Ga face, (0001), of GaN under Al₂O₃. Interface 2 is the N face, (000-1), of GaN under Al₂O₃. Added atoms follow the last. A change is an atom's binding energy with the defect, less its own in the clean stack. Places in Å count from the defect's centre, with z across the layers. A size check is what a cell of twice the area, relaxed again, would add to a line's initial-state part, going by the potential at that atom in our DFT code's HSE06. The values don't include it.", "mean_lines_of_the_clean_stack": [{"line": "Al 2p", "layer": "amorphous Al₂O₃", "inner_atoms": 27, "of_which_a_hole_counts_in_the_mean": 3, "shift_eV": "the zero", "Al 2p binding energy from the valence edge of GaN, eV": {"HSE06": 72.97, "r²SCAN": 73.52, "PBEsol": 73.71}, "standard_deviation_of_their_initial_state_shifts_in_PBEsol_eV": 0.35, "slope_of_the_layer's_initial_state_shifts_along_z_in_PBEsol_eV_per_nm": 0.7, "part of the line that is screening by the other layers, in the continuum model, eV": -0.1}, {"line": "O 1s", "layer": "amorphous Al₂O₃", "inner_atoms": 40, "of_which_a_hole_counts_in_the_mean": 3, "shift_eV": "the zero", "O 1s binding energy from the valence edge of GaN, eV": {"HSE06": 529.45, "r²SCAN": 530.07, "PBEsol": 530.33}, "standard_deviation_of_their_initial_state_shifts_in_PBEsol_eV": 0.4, "slope_of_the_layer's_initial_state_shifts_along_z_in_PBEsol_eV_per_nm": 0.7, "part of the line that is screening by the other layers, in the continuum model, eV": -0.1}], "the_same_atoms_in_the_clean_stack": [{"atom": "O254", "place": "1.7 Å into the amorphous Al₂O₃ from interface 2", "bonds_angstrom": {"Al188": 1.827, "Al220": 1.838, "Al248": 1.95}, "bond_angles_degrees": [105, 117, 124], "iao_charge": -0.89, "O 1s shift, eV": {"HSE06": -0.09, "r²SCAN": -0.08, "PBEsol": -0.1}, "parts_of_PBEsol's_shift_eV": {"initial_state": 0.3, "final_state": -0.4}}, {"atom": "Al248", "place": "3.6 Å into the amorphous Al₂O₃ from interface 2", "bonds_angstrom": {"O193": 1.777, "O263": 1.784, "O281": 1.816, "O254": 1.95, "O221": 2.002}, "iao_charge": 1.31, "Al 2p shift, eV": {"HSE06": -0.23, "r²SCAN": -0.22, "PBEsol": -0.21}, "parts_of_PBEsol's_shift_eV": {"initial_state": -0.19, "final_state": -0.02}}, {"atom": "O193", "place": "3.5 Å into the amorphous Al₂O₃ from interface 2", "bonds_angstrom": {"Al244": 1.755, "Al248": 1.777, "Al240": 1.819}, "bond_angles_degrees": [106, 122, 132], "iao_charge": -0.91, "O 1s shift, eV": {"HSE06": -0.36, "r²SCAN": -0.37, "PBEsol": -0.34}, "parts_of_PBEsol's_shift_eV": {"initial_state": -0.43, "final_state": 0.09}}], "with_the_defect": [{"charge": "+1", "net_spin_moment_mu_B": 0, "Fermi levels at which our DFT code's HSE06 has it lowest of the charges that stayed at the defect, in eV over the valence edge of GaN where that layer comes nearest, in a gap of 3.21 eV": [0.0, 2.6], "place": "2.1 Å into the amorphous Al₂O₃ from interface 2", "new_bonds_angstrom": {"O155–Al213": 2.18, "Al173–O243": 2.24, "Al178–O217": 2.02, "O254–H286": 0.99}, "broken_bonds_angstrom": {"Al173–O263": 2.78, "Al196–O234": 2.41, "Al248–O254": 2.94}, "atoms_with_a_hole": [{"atom": "O254", "which": "bonded to the added H", "place": "1.3 Å into the amorphous Al₂O₃ from interface 2", "bonds_angstrom": {"H286": 0.988, "Al220": 1.861, "Al188": 1.866}, "bond_angles_degrees": [102, 122, 127], "iao_charge": -0.79, "O 1s shift, eV": {"HSE06": 2.0, "r²SCAN": 1.98, "PBEsol": 1.81}, "parts_of_PBEsol's_shift_eV": {"initial_state": 1.8, "final_state": 0.01}, "change_eV": {"HSE06": 2.08, "r²SCAN": 2.05, "PBEsol": 1.91}, "parts_of_PBEsol's_change_eV": {"initial_state": 1.5, "final_state": 0.41}, "size_check_eV": 0.02}, {"atom": "Al248", "which": "2.3 Å from the defect's centre", "place": "4.2 Å into the amorphous Al₂O₃ from interface 2", "bonds_angstrom": {"O263": 1.662, "O281": 1.756, "O193": 1.819, "O221": 1.915}, "iao_charge": 1.33, "Al 2p shift, eV": {"HSE06": 0.27, "r²SCAN": 0.25, "PBEsol": 0.27}, "parts_of_PBEsol's_shift_eV": {"initial_state": 0.22, "final_state": 0.05}, "change_eV": {"HSE06": 0.5, "r²SCAN": 0.48, "PBEsol": 0.48}, "parts_of_PBEsol's_change_eV": {"initial_state": 0.41, "final_state": 0.07}, "size_check_eV": -0.02}, {"atom": "O193", "which": "1.6 Å from the defect's centre", "place": "3.4 Å into the amorphous Al₂O₃ from interface 2", "bonds_angstrom": {"Al244": 1.815, "Al248": 1.819, "Al240": 1.965}, "bond_angles_degrees": [100, 114, 136], "iao_charge": -0.88, "O 1s shift, eV": {"HSE06": 0.76, "r²SCAN": 0.74, "PBEsol": 0.73}, "parts_of_PBEsol's_shift_eV": {"initial_state": 0.91, "final_state": -0.18}, "change_eV": {"HSE06": 1.11, "r²SCAN": 1.1, "PBEsol": 1.07}, "parts_of_PBEsol's_change_eV": {"initial_state": 1.34, "final_state": -0.27}, "size_check_eV": 0.0}], "near_atoms_angstrom": {"H286": [0.0, 0.0, 0.0], "O254": [0.58, -0.23, 0.77], "O193": [-0.83, -0.34, -1.33], "Al220": [0.06, -1.98, 1.13], "Al248": [0.76, -0.04, -2.16], "Al188": [2.28, 0.51, 0.98], "H166": [-0.86, 1.32, 2.11], "O221": [2.32, 0.57, -1.22], "Al244": [-2.37, 0.58, -1.11], "O282": [-0.26, -2.92, -0.63], "O269": [-1.83, -2.19, 1.02], "O210": [-2.9, 0.71, 0.63], "Al240": [-1.55, -2.15, -1.62], "O277": [-1.67, 2.26, -1.4], "O281": [1.12, -1.74, -2.43], "O242": [1.66, -2.75, 0.7], "O263": [0.6, 1.3, -3.13]}, "PBEsol's initial-state changes of the near atoms' lines, with no hole, eV": {"O254 1s": 1.5, "O193 1s": 1.34, "Al220 2p": 0.42, "Al248 2p": 0.41, "Al188 2p": 0.75, "O221 1s": 0.9, "Al244 2p": 0.75, "O282 1s": 0.48, "O269 1s": 0.39, "O210 1s": 0.45, "Al240 2p": 0.61, "O277 1s": 0.57, "O281 1s": 0.41, "O242 1s": 0.49, "O263 1s": -0.36}}, {"charge": "−1", "net_spin_moment_mu_B": 0, "Fermi levels at which our DFT code's HSE06 has it lowest of the charges that stayed at the defect, in eV over the valence edge of GaN where that layer comes nearest, in a gap of 3.21 eV": [2.61, 3.21], "place": "3.2 Å into the amorphous Al₂O₃ from interface 2", "new_bonds_angstrom": {"Al173–O243": 2.22, "Al178–O263": 1.84, "Al192–H286": 1.8, "Al248–H286": 1.66}, "broken_bonds_angstrom": {"Al173–O263": 3.58, "Al178–O207": 2.79}, "atoms_with_a_hole": [{"atom": "O254", "which": "2.6 Å from the defect's centre", "place": "1.6 Å into the amorphous Al₂O₃ from interface 2", "bonds_angstrom": {"Al188": 1.791, "Al220": 1.808, "Al248": 1.989}, "bond_angles_degrees": [103, 115, 128], "iao_charge": -0.9, "O 1s shift, eV": {"HSE06": -0.9, "r²SCAN": -0.89, "PBEsol": -0.86}, "parts_of_PBEsol's_shift_eV": {"initial_state": -0.48, "final_state": -0.38}, "change_eV": {"HSE06": -0.81, "r²SCAN": -0.81, "PBEsol": -0.76}, "parts_of_PBEsol's_change_eV": {"initial_state": -0.78, "final_state": 0.02}, "size_check_eV": -0.03}, {"atom": "Al248", "which": "bonded to the added H", "place": "3.6 Å into the amorphous Al₂O₃ from interface 2", "bonds_angstrom": {"H286": 1.661, "O193": 1.803, "O281": 1.847, "O263": 1.929, "O254": 1.989, "O221": 2.012}, "iao_charge": 1.18, "Al 2p shift, eV": {"HSE06": -1.14, "r²SCAN": -1.12, "PBEsol": -1.09}, "parts_of_PBEsol's_shift_eV": {"initial_state": -0.87, "final_state": -0.22}, "change_eV": {"HSE06": -0.91, "r²SCAN": -0.9, "PBEsol": -0.88}, "parts_of_PBEsol's_change_eV": {"initial_state": -0.68, "final_state": -0.2}, "size_check_eV": 0.03}, {"atom": "O193", "which": "2.6 Å from the defect's centre", "place": "3.3 Å into the amorphous Al₂O₃ from interface 2", "bonds_angstrom": {"Al244": 1.751, "Al248": 1.803, "Al240": 1.823}, "bond_angles_degrees": [105, 125, 129], "iao_charge": -0.91, "O 1s shift, eV": {"HSE06": -0.99, "r²SCAN": -0.99, "PBEsol": -0.93}, "parts_of_PBEsol's_shift_eV": {"initial_state": -0.94, "final_state": 0.01}, "change_eV": {"HSE06": -0.64, "r²SCAN": -0.63, "PBEsol": -0.59}, "parts_of_PBEsol's_change_eV": {"initial_state": -0.51, "final_state": -0.08}, "size_check_eV": 0.0}], "near_atoms_angstrom": {"H286": [0.0, 0.0, 0.0], "Al248": [0.22, -1.62, -0.32], "Al192": [-0.88, 1.56, -0.19], "O172": [1.01, 1.98, -0.14], "O277": [-2.33, 0.47, -0.12], "Al173": [2.27, 0.67, -0.35], "O221": [2.14, -1.1, -0.05], "O263": [-0.07, -1.31, -2.2], "O254": [0.37, -2.01, 1.63], "O190": [-0.7, 1.85, 1.72], "O193": [-1.48, -2.19, -0.1], "O239": [-1.1, 1.62, -2.08], "O243": [2.24, 0.57, 1.87], "Al223": [1.03, 1.93, 2.17], "Al188": [1.94, -1.28, 2.07], "Al244": [-2.94, -1.25, 0.09], "Al252": [-0.72, 0.09, -3.16]}, "PBEsol's initial-state changes of the near atoms' lines, with no hole, eV": {"Al248 2p": -0.68, "Al192 2p": -0.39, "O172 1s": -0.5, "O277 1s": -0.49, "Al173 2p": -0.43, "O221 1s": -0.5, "O263 1s": -0.38, "O254 1s": -0.78, "O190 1s": -0.32, "O193 1s": -0.51, "O239 1s": -0.36, "O243 1s": 0.02, "Al223 2p": -0.14, "Al188 2p": -0.41, "Al244 2p": -0.43, "Al252 2p": -0.38}}], "agreement_of_the_functionals_on_the_changes": {"margin": 0.1, "all methods": {"on_each_atom's_sign": {"agree": 6, "disagree": 0}, "on_each_pair's_order": {"agree": 14, "disagree": 0, "too_close_to_tell": 1}}, "r²SCAN against HSE06": {"on_each_atom's_sign": {"agree": 6, "disagree": 0}, "on_each_pair's_order": {"agree": 14, "disagree": 0, "too_close_to_tell": 1}, "mean_difference": -0.00667, "mean_absolute_difference_as_percent_of_the_mean_size": 1.3, "mean_absolute_difference_in_changes_between_atoms_as_percent_of_their_mean_size": 1.4}, "PBEsol against HSE06": {"on_each_atom's_sign": {"agree": 6, "disagree": 0}, "on_each_pair's_order": {"agree": 14, "disagree": 0, "too_close_to_tell": 1}, "mean_difference": -0.0167, "mean_absolute_difference_as_percent_of_the_mean_size": 6.0, "mean_absolute_difference_in_changes_between_atoms_as_percent_of_their_mean_size": 6.5}}, "median minutes for one hole on 32 CPUs, with each functional starting from the last one's orbitals": {"PBEsol": 5.5, "r²SCAN": 6.0, "HSE06": 47.8}, "run_times": ["single points of the ground state in VASP, in PBEsol, then r²SCAN, then HSE06, 3 runs (285 to 286 atoms): 4,095 to 4,375 s each on 32 vCPUs (AMD EPYC).", "single points with a core hole in VASP, in PBEsol, then r²SCAN, then HSE06, 14 runs (285 to 286 atoms): 2,356 to 4,878 s each on 32 vCPUs (AMD EPYC, Intel Xeon)."]}